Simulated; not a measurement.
{"formula": "Ba2HfS4", "space_group": "I4/mmm", "property": "band gap", "method": {"name": "HSE06, without phonons or spin–orbit coupling, but for the values that name the coupling", "program": "dft", "known_error": "In our tests on 150 semiconductors to which it gave 1 to 4 eV, HSE06 missed the measured gap by 0.3 eV on average, and was up to about 1 eV too narrow in ionic ones."}, "notes": ["The change that spin–orbit coupling makes to the gap is from HSE06 made self-consistent with it.", "Coordinates of k are in the reciprocal axes of the conventional cell."], "structure": {"cell": {"a": 4.925, "c": 15.732}, "sites": [["Ba", "4e", 0, 0, 0.3579], ["Hf", "2a", 0, 0, 0], ["S", "4c", 0, 0.5, 0], ["S", "4e", 0, 0, 0.1625]], "relaxed_in": "r²SCAN+rVV10", "starting_structure": "a calculated one from the Materials Project"}, "values": {"band_gap_eV": 1.63, "gap_type": "indirect", "valence_top_at": "zone-boundary point k = (0.5, 0.5, 0)", "conduction_bottom_at": "Γ", "least_direct_gap_eV": 1.78, "least_direct_gap_at": "Γ", "band_gap_with_spin_orbit_eV": 1.62, "least_direct_gap_with_spin_orbit_eV": 1.7}, "ground_state": {"method": "r²SCAN+rVV10", "program": "dft", "energy_above_hull_meV_per_atom": 1, "band_gap_eV": 1.14, "band_gap_with_spin_orbit_eV": 1.13, "magnetic_order": "none"}, "run_times": {"this_property": ["HSE06 single point with band energies (7 atoms, 72 k-points, bands at 2 k-points): 29 s on 16 vCPUs (AMD EPYC).", "HSE06 single point (7 atoms, 32 k-points): 18 s on 16 vCPUs (AMD EPYC).", "HSE06+SOC single point (7 atoms, 32 k-points): 43 s on 16 vCPUs (AMD EPYC).", "Together these used 24 vCPU-minutes."]}}